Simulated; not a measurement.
{"fragment": "Al(C2H5)3", "formula": "AlC6H15", "covered_by": "Al*, 23 in the cell, or 15.7 a nm²", "face": "θ-CuAl₂(001)", "about": "Part of a network of reactions for the thermal atomic layer deposition of CuAl2 on itself. The slab was cut from the crystal at rev-vdW-DF2's lattice (a = 6.044, c = 4.870 Å), and is 7.1 Å thick, with its lowest 55% of atoms held and Al outermost. In rev-vdW-DF2 it had the lowest surface energy of 29 endings of 9 low-index faces that aren't polar, each in its smallest cell, at chemical potentials midway between those of the film's equilibria with its two neighbouring solids. In rev-vdW-DF2's tests of this slab with Cl, CO and an adatom, a finer k-mesh than the energies' moved an energy of adsorption by up to 0.07 eV (5.8%), a wider cell (where the site was the same) by 0.02 eV (1.8%), and more held layers by 0.10 eV (8.0%), where the percentages are of those energies' mean size. The film is taken to be this form of the crystal, though it may grow in another, or be amorphous.", "method": "Plane-wave PAW DFT in our DFT code. rev-vdW-DF2 made the structures and vibrations, from starts that learned potentials proposed, and r²SCAN+rVV10, optB88-vdW and RPBE are single points on those structures. optB88-vdW is close kin to rev-vdW-DF2, so their agreement shows little. RPBE has no dispersion, so it binds large fragments too weakly, to the slab and to each other. A star marks what is adsorbed. Energies are electronic, with no zero-point energy unless they say so. PET-MAD ran with D3 dispersion. The slab is Al64Cu24, with its lowest 48 atoms held, in a cell of 1.46 nm² by 27.5 Å, with a dipole correction. Its k-mesh is 3×3 for structures and 3×3 for energies, which are extrapolated from a Gaussian smearing of 0.2 eV. Each energy had a search for lower electronic states. rev-vdW-DF2's also tested for a magnet, and the other methods have spin only where it found one. In a bond or a structure the slab's atoms are marked (s) and the layer's (l), and z is from the slab's highest atom under the layer alone. Atoms count as bonded within 1.22 times the sum of their covalent radii plus 0.1 Å, and hollows of different stacking aren't told apart. Wavenumbers are with the slab held still, so by the reduced mass the stretch of a bond to one of its atoms is too low, by up to about half where that atom is much the lighter. The layer is held still too, so the stretch of a heavy atom's bond to one of its light atoms can be several times too low. The layer serves as the surface. Its atoms stay near their places in the lowest arrangement found in which all touch the slab, and none of the slab's moves by over about 1.8 Å. Each energy is taken against that layer alone. Whatever the equation names is added to the whole layer. Whether such a layer would form, or last at a process's temperature, isn't tested here.", "the_layer_alone_in_rev-vdW-DF2": {"copies_by_their_bonds": {"Al to 4 Al and 1 Cu": 7, "Al to 1 Al": 6, "Al to 2 Al": 5, "Al to 3 Al": 3, "no bond to the slab": 2}, "contacts_of_bonding_length_between_copies": {"Al–Al": 59}}, "known_errors": ["Against 9 binding energies of H, O and small molecules on Ru, Rh and Ir, derived from measurements, the mean absolute error was 0.33 eV (29% of the mean size) in rev-vdW-DF2, 0.49 (43%) in r²SCAN+rVV10, 0.33 (29%) in optB88-vdW and 0.29 (25%) in RPBE. In rev-vdW-DF2, all of them were too strong. RPBE's error is mostly that of NH₃ and two alkanes, which it binds too weakly or not at all. In rev-vdW-DF2, 7 differences between them of over 0.2 eV (0.61 on average) were 25% off, and 100% had the right sign. So rev-vdW-DF2 missed our pass mark (0.2 eV and 25%, with differences under 50% off and 85% right in sign). Trends between faces are barely tested. No measured case had a halogen, a precursor or a large ligand, or was on Mo or a compound.", "In all 26 whole reactions that were checked against tabulated enthalpies (of metal halides, carbonyls and RuO₄), all four methods put the way from the gaseous precursor to the film too far uphill, by a mean 1.6 to 1.9 eV a molecule (47% to 57% of the mean size). Their spread doesn't show this error, and how it's shared among the steps is unknown.", "That check is of clean faces. Among spectators only two values were checked, water's binding among O on Ru and CO's barrier to burning among O on Rh (with 0.44 of a layer, against the measured 0.5), and the mean absolute error was 0.18 eV (20% of the mean size) in rev-vdW-DF2, 0.33 (37%) in r²SCAN+rVV10, 0.18 (21%) in optB88-vdW and 0.27 (30%) in RPBE. These are too few for a pass.", "A lower arrangement may exist. A fragment that is no step's reactant has seldom had such a start.", "Of 161 random states and tops on covered faces, a search twice as long from another seed found one lower by over 0.1 eV for 29 (18%), by 1.12 eV at most, and only a higher one for 25. It found one for 1 of the 2 that had none.", "In 14 random cases with no spin in the narrower cells, VASP's r²SCAN+rVV10 gave the saddles' heights over their two ends within 0.008 eV of this program's on average (1.0% of their mean size), and 0.04 eV at worst."], "search": "The learned potential PET-MAD relaxed 112 starts, and then 96 changes to the lowest. The starts brought the free molecule down onto the layer, and as that could bond its centre to the surface, 72 more were docked. Another learned potential relaxed the lowest again, with more starts. DFT relaxed 5 of the proposed structures.", "reaction": "Al(C2H5)3(g) → Al(C2H5)3*", "its_energy_eV": {"covered": {"rev-vdW-DF2": -1.17, "r²SCAN+rVV10": -1.32, "optB88-vdW": -1.25, "RPBE": 0.08, "range": "1.40 eV, 147% of their mean size (0.15 eV without RPBE)", "signs": "differ, but only by RPBE's"}, "clean": {"rev-vdW-DF2": -1.23, "r²SCAN+rVV10": -1.34, "optB88-vdW": -1.29, "RPBE": -0.02}}, "rise_from_the_clean_face_eV": {"rev-vdW-DF2": 0.06, "r²SCAN+rVV10": 0.02, "optB88-vdW": 0.05, "RPBE": 0.09, "range": "0.07 eV, of values near zero (0.04 eV without RPBE)", "signs": "too near zero to tell"}, "in_rev-vdW-DF2": {"bonded": "Al to 2 Al; C to 1 Al", "bonded_on_the_clean_face": "Al to 2 Al; C to 1 Al", "bonds_to_the_slab_Å": {"Al1–Al(l)": [2.67, 2.86], "C16–Al(l)": [2.14]}, "own_bonds_Å": {"Al1–C2": 1.99, "C2–C5": 1.54, "Al1–C9": 1.99, "C9–C12": 1.54, "Al1–C16": 2.29, "C16–C19": 1.54}, "bader_charge_e": -0.29, "bader_charges_e": {"Al1": 2.01, "C2": -0.65, "C5": 0.03, "C9": -0.64, "C12": 0.02, "C16": -0.83, "C19": 0.03}, "work_function_eV": {"the_layer_alone": 4.32, "with_it": 4.06}, "wavenumbers_cm-1": "39 53 56 67 83 86 103 113 122 137 152 167 202 209 237 241 269 311 366 518 529 579 615 621 877 889 895 925 927 949 970 973 980 1155 1158 1169 1176 1206 1207 1355 1361 1362 1376 1391 1394 1434 1436 1440 1442 1448 1456 2852 2873 2883 2899 2902 2912 2917 2928 2935 2950 2960 2972 2976 2982 3010", "structure_Å": "Al1 0.00 0.00 4.58; C2 1.69 0.79 5.26; H3 2.50 0.10 4.96; H4 1.92 1.75 4.76; C5 1.72 0.98 6.79; H6 0.98 1.73 7.13; H7 1.50 0.04 7.32; H8 2.70 1.33 7.15; C9 -0.61 -1.67 5.46; H10 -0.98 -1.44 6.47; H11 -1.46 -2.13 4.92; C12 0.57 -2.66 5.55; H13 0.27 -3.62 6.02; H14 0.98 -2.91 4.56; H15 1.40 -2.26 6.15; C16 -1.64 1.51 5.11; H17 -1.72 2.61 5.05; H18 -0.78 1.46 5.82; C19 -2.88 0.92 5.79; H20 -3.80 1.31 5.34; H21 -2.91 1.18 6.86; H22 -2.93 -0.18 5.71; Al(l) -1.76 1.58 2.98; Al(l) 0.11 -0.35 1.93"}, "run_times": ["a search for a fragment's layers with the learned potential PET-MAD (116 atoms): 3,541 s on 16 vCPUs (AMD EPYC).", "anneals by molecular dynamics, and relaxations with a learned potential, and not DFT (111 atoms): 121 s on one shared H100.", "relaxations with a learned potential, and not DFT, 2 runs (111 to 133 atoms): 2 to 33 s each on one shared H100.", "rev-vdW-DF2 relaxation of a slab in our DFT code, 13 runs (111 to 133 atoms): 81 to 2,349 s each on 16 vCPUs (AMD EPYC, Intel Xeon).", "rev-vdW-DF2 single point on a slab in our DFT code, with a search for lower electronic states, 4 runs (111 to 133 atoms): 62 to 456 s each on 16 vCPUs (AMD EPYC, Intel Xeon).", "a search for a fragment's poses with the learned potential PET-MAD (133 atoms): 1,644 s on 16 vCPUs (AMD EPYC).", "r²SCAN+rVV10 single point on a slab in our DFT code, with a search for lower electronic states, 2 runs (111 to 133 atoms): 134 to 192 s each on 16 vCPUs (AMD EPYC).", "optB88-vdW single point on a slab in our DFT code, with a search for lower electronic states, 2 runs (111 to 133 atoms): 56 to 94 s each on 16 vCPUs (AMD EPYC).", "RPBE single point on a slab in our DFT code, with a search for lower electronic states, 2 runs (111 to 133 atoms): 63 to 66 s each on 16 vCPUs (AMD EPYC, Intel Xeon).", "rev-vdW-DF2 force constants of an adsorbate by finite differences in our DFT code, 4 runs (133 atoms): 995 to 2,499 s each on 16 vCPUs (AMD EPYC, Intel Xeon)."]}